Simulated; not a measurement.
{"formula": "YMg2Co9", "space_group": "R-3m", "property": "magnetic ground state among collinear orders", "method": {"name": "r²SCAN", "program": "dft", "known_error": "On metals of V to Ni other than oxides and halides in our tests, it told rightly whether a magnet has a net moment or is an antiferromagnet in 82 of 96, made strong magnets' net moments 14% too large on average, and gave moments to 13 of 22 that have no magnetic order. Its competing phases and elements may have used any of our builds. Put on one zero, their energies agreed within 0.13 meV per atom in nine of ten, but about one magnetic run in fifty ended in another state."}, "notes": ["The moments are spins alone, and a site's is that within a sphere whose radius is about 0.4 of its atom's shortest bond.", "A label such as Co1 counts that element's sites, in the structure's order.", "Moments that are too large can reverse the polarisation's sign, as they do in iron.", "r²SCAN puts the magnetic metals Cr, Fe and Co too low in energy beside many of their compounds, so one that has been made can seem unstable, most of all where that element is among its competing phases.", "In our tests r²SCAN made most magnetic metals' net moments too large, a few by over half. A weak moment can be several times too large, and even a large one may not be real."], "caution": "Some of these results are doubtful; see the notes after them.", "values": {"magnetic_order": "ferromagnetic", "kind_of_order_is_decided_in_this_method": true, "net_moment_μB_per_formula_unit": 14.22, "magnetisation_T": 1.02, "site_moments_μB": {"Y": -0.24, "Mg": -0.11, "Co1": 1.83, "Co2": 1.84, "Co3": 1.82}, "spin_polarisation_at_fermi_level_percent": -54, "list_of_orders": [{"order": "parallel spins", "energy_meV_per_magnetic_atom": 0}, {"order": "spins opposed in 1/6 of the Co1–Co3 pairs at 2.40 Å, 1/6 of the Co2–Co3 pairs at 2.42 Å and none of the Co1–Co2 pairs at 3.87 Å", "energy_meV_per_magnetic_atom": 87}, {"order": "spins opposed in none of the Co1–Co3 pairs at 2.40 Å, half of the Co2–Co3 pairs at 2.42 Å and all of the Co1–Co2 pairs at 3.87 Å", "energy_meV_per_magnetic_atom": 105}, {"order": "spins opposed in all of the Co1–Co3 pairs at 2.40 Å, all of the Co2–Co3 pairs at 2.42 Å and none of the Co1–Co2 pairs at 3.87 Å (1.3 to 1.7 μB on Co)", "energy_meV_per_magnetic_atom": 268}]}, "structure": {"cell": {"a": 4.909, "c": 23.3}, "sites": [["Y", "3a", 0, 0, 0], ["Mg", "6c", 0, 0, 0.145], ["Co", "3b", 0, 0, 0.5], ["Co", "6c", 0, 0, 0.3338], ["Co", "18h", 0.1651, 0.8349, 0.2491]], "relaxed_in": "r²SCAN", "starting_structure": "a calculated one from the Alexandria database"}, "ground_state": {"method": "r²SCAN", "program": "dft", "energy_above_hull_meV_per_atom": 23}, "notes_on_the_results": {"notes": ["By their coarse meshes of k-points, the list's energies can be several meV off.", "The polarisation is averaged over about 0.1 eV, and is negative since it favours the minority spin.", "This is the lowest state found from 14 collinear starts. The list's distances and energies, per Co, are from rougher runs with fewer k-points, on the structure relaxed from parallel spins. The list leaves out further states, from +117 up.", "In its magnetic order, a distortion strains the crystal by up to 0.7%, which is averaged out in the structure that is given."]}}